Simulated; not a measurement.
{"series": "The ions of Pd(PF3)ₙ, in the gas", "what_changes": "the number of PF3 ligands, n", "about": "These values are gathered from the members' own records, and the series may have further members that aren't given here. A pair of members is compared in the methods that have both. The methods disagree on it if two put it in opposite orders, each by more than any stated margin, and it's otherwise too close to tell if one is within that margin. Signs are counted likewise. A percentage is null where the mean size is within the margin. Agreement between methods doesn't show that they're right.", "quantities": [{"quantity": "the vertical ionisation energy, in eV", "methods_and_checks": ["Single points in PySCF, in a triple-zeta basis with diffuse functions (quadruple zeta for CCSD(T)), on ωB97X-D3(BJ) structures, with a shared spin–orbit shift and, unless the value is vertical, zero-point energy. A member may never have been made. The check that follows covers only the members that are marked as within it. On 24 measured vertical ionisation energies of transition metals' compounds (d⁰ and d¹⁰ halides and oxides, metallocenes and two carbonyls), ωB97M-V is off by a mean of 0.22 eV (2.3%), which passes the limit of 5% that was set beforehand, as do its trends."], "members": [{"member": "Pd(PF3)", "ωB97M-V": 8.76, "PBE0-D3(BJ)": 8.77, "r²SCAN-D4": 8.8, "B2GP-PLYP-D3(BJ)": 9.02, "CCSD(T)": 8.94}, {"member": "Pd(PF3)2", "ωB97M-V": 9.2, "PBE0-D3(BJ)": 9.2, "r²SCAN-D4": 9.23, "B2GP-PLYP-D3(BJ)": 9.51}, {"member": "Pd(PF3)3", "ωB97M-V": 9.63, "PBE0-D3(BJ)": 9.51, "r²SCAN-D4": 9.38, "B2GP-PLYP-D3(BJ)": 9.89}], "agreement": {"margin": 0.05, "all methods": {"on_each_member's_sign": {"agree": 3, "disagree": 0}, "on_each_pair's_order": {"agree": 3, "disagree": 0}}, "PBE0-D3(BJ) against ωB97M-V": {"on_each_member's_sign": {"agree": 3, "disagree": 0}, "on_each_pair's_order": {"agree": 3, "disagree": 0}, "mean_difference": -0.0367, "mean_absolute_difference_as_percent_of_the_mean_size": 0.5, "mean_absolute_difference_in_changes_between_members_as_percent_of_their_mean_size": 14.9}, "r²SCAN-D4 against ωB97M-V": {"on_each_member's_sign": {"agree": 3, "disagree": 0}, "on_each_pair's_order": {"agree": 3, "disagree": 0}, "mean_difference": -0.06, "mean_absolute_difference_as_percent_of_the_mean_size": 1.2, "mean_absolute_difference_in_changes_between_members_as_percent_of_their_mean_size": 33.3}, "B2GP-PLYP-D3(BJ) against ωB97M-V": {"on_each_member's_sign": {"agree": 3, "disagree": 0}, "on_each_pair's_order": {"agree": 3, "disagree": 0}, "mean_difference": 0.277, "mean_absolute_difference_as_percent_of_the_mean_size": 3.0, "mean_absolute_difference_in_changes_between_members_as_percent_of_their_mean_size": 5.7}}}, {"quantity": "the adiabatic ionisation energy, in eV", "methods_and_checks": ["Single points in PySCF, in a triple-zeta basis with diffuse functions (quadruple zeta for CCSD(T)), on ωB97X-D3(BJ) structures, with a shared spin–orbit shift and, unless the value is vertical, zero-point energy. A member may never have been made. Each ion has the lowest form that any start reached. Other isomers weren't searched for, and may lie lower. The check that follows covers only the members that are marked as within it. On 23 measured adiabatic ionisation energies of transition metals' compounds (small oxides, carbonyls, Cp compounds and three monofluorides), ωB97M-V is off by a mean of 0.22 eV (2.9%), which passes the limit of 5% that was set beforehand, as do its trends."], "members": [{"member": "Pd(PF3)", "ωB97M-V": 8.4, "PBE0-D3(BJ)": 8.43, "r²SCAN-D4": 8.54, "B2GP-PLYP-D3(BJ)": 8.67, "CCSD(T)": 8.58}, {"member": "Pd(PF3)2", "ωB97M-V": 8.34, "PBE0-D3(BJ)": 8.36, "r²SCAN-D4": 8.51, "B2GP-PLYP-D3(BJ)": 8.63}, {"member": "Pd(PF3)3", "ωB97M-V": 8.4, "PBE0-D3(BJ)": 8.3, "r²SCAN-D4": 8.29, "B2GP-PLYP-D3(BJ)": 8.59}], "agreement": {"margin": 0.05, "all methods": {"on_each_member's_sign": {"agree": 3, "disagree": 0}, "on_each_pair's_order": {"agree": 0, "disagree": 1, "too_close_to_tell": 2}}, "PBE0-D3(BJ) against ωB97M-V": {"on_each_member's_sign": {"agree": 3, "disagree": 0}, "on_each_pair's_order": {"agree": 1, "disagree": 1, "too_close_to_tell": 1}, "mean_difference": -0.0167, "mean_absolute_difference_as_percent_of_the_mean_size": 0.6, "mean_absolute_difference_in_changes_between_members_as_percent_of_their_mean_size": null}, "r²SCAN-D4 against ωB97M-V": {"on_each_member's_sign": {"agree": 3, "disagree": 0}, "on_each_pair's_order": {"agree": 0, "disagree": 1, "too_close_to_tell": 2}, "mean_difference": 0.0667, "mean_absolute_difference_as_percent_of_the_mean_size": 1.7, "mean_absolute_difference_in_changes_between_members_as_percent_of_their_mean_size": null}, "B2GP-PLYP-D3(BJ) against ωB97M-V": {"on_each_member's_sign": {"agree": 3, "disagree": 0}, "on_each_pair's_order": {"agree": 0, "disagree": 0, "too_close_to_tell": 3}, "mean_difference": 0.25, "mean_absolute_difference_as_percent_of_the_mean_size": 3.0, "mean_absolute_difference_in_changes_between_members_as_percent_of_their_mean_size": null}}}, {"quantity": "the adiabatic electron affinity, in eV", "methods_and_checks": ["Single points in PySCF, in a triple-zeta basis with diffuse functions (quadruple zeta for CCSD(T)), on ωB97X-D3(BJ) structures, with a shared spin–orbit shift and, unless the value is vertical, zero-point energy. A member may never have been made. Each ion has the lowest form that any start reached. Other isomers weren't searched for, and may lie lower. The check that follows covers only the members that are marked as within it. On 36 measured adiabatic electron affinities of transition metals' compounds (mostly oxides and carbonyls, with only two halides), ωB97M-V is off by a mean of 0.20 eV (9.8%), which passes the limit of 12% that was set beforehand, as do its trends."], "members": [{"member": "Pd(PF3)", "ωB97M-V": 0.52, "PBE0-D3(BJ)": 0.72, "r²SCAN-D4": 0.87, "B2GP-PLYP-D3(BJ)": 0.73, "CCSD(T)": 0.76}, {"member": "Pd(PF3)2", "ωB97M-V": 0.68, "PBE0-D3(BJ)": 0.83, "r²SCAN-D4": 0.97, "B2GP-PLYP-D3(BJ)": 0.78}, {"member": "Pd(PF3)3", "ωB97M-V": 1.3, "PBE0-D3(BJ)": 1.46, "r²SCAN-D4": 1.6, "B2GP-PLYP-D3(BJ)": 1.44}], "agreement": {"margin": 0.05, "all methods": {"on_each_member's_sign": {"agree": 3, "disagree": 0}, "on_each_pair's_order": {"agree": 2, "disagree": 0, "too_close_to_tell": 1}}, "PBE0-D3(BJ) against ωB97M-V": {"on_each_member's_sign": {"agree": 3, "disagree": 0}, "on_each_pair's_order": {"agree": 3, "disagree": 0}, "mean_difference": 0.17, "mean_absolute_difference_as_percent_of_the_mean_size": 20.4, "mean_absolute_difference_in_changes_between_members_as_percent_of_their_mean_size": 6.4}, "r²SCAN-D4 against ωB97M-V": {"on_each_member's_sign": {"agree": 3, "disagree": 0}, "on_each_pair's_order": {"agree": 3, "disagree": 0}, "mean_difference": 0.313, "mean_absolute_difference_as_percent_of_the_mean_size": 37.6, "mean_absolute_difference_in_changes_between_members_as_percent_of_their_mean_size": 7.7}, "B2GP-PLYP-D3(BJ) against ωB97M-V": {"on_each_member's_sign": {"agree": 3, "disagree": 0}, "on_each_pair's_order": {"agree": 2, "disagree": 0, "too_close_to_tell": 1}, "mean_difference": 0.15, "mean_absolute_difference_as_percent_of_the_mean_size": 18.0, "mean_absolute_difference_in_changes_between_members_as_percent_of_their_mean_size": 14.1}}}, {"quantity": "the peak of the total cross section for ionisation by electrons, in Å²", "methods_and_checks": ["The binary-encounter-Bethe (BEB) model, on PySCF's Hartree–Fock orbitals with its threshold moved to DFT's ionisation energy, or on G₀W₀'s levels from ωB97X-D3(BJ). Both have core potentials beyond Ne. On 1 measured peak cross section of a transition metal's compound, BEB on Hartree–Fock's levels is off by 0.30 Å² (2.0%), but that is too few to judge."], "members": [{"member": "Pd(PF3)", "BEB on Hartree–Fock's levels": 11.0, "BEB on G₀W₀'s levels": 13.2}, {"member": "Pd(PF3)2", "BEB on Hartree–Fock's levels": 15.2, "BEB on G₀W₀'s levels": 18.4}, {"member": "Pd(PF3)3", "BEB on Hartree–Fock's levels": 19.6, "BEB on G₀W₀'s levels": 23.7}], "agreement": {"BEB on G₀W₀'s levels against BEB on Hartree–Fock's levels": {"on_each_member's_sign": {"agree": 3, "disagree": 0}, "on_each_pair's_order": {"agree": 3, "disagree": 0}, "mean_difference": 3.17, "mean_absolute_difference_as_percent_of_the_mean_size": 20.7, "mean_absolute_difference_in_changes_between_members_as_percent_of_their_mean_size": 22.1}}}, {"quantity": "the mean static electronic polarisability, in Å³", "methods_and_checks": ["ωB97M-V without its VV10 term, in PySCF, with all electrons in x2c-TZVPPall and diffuse functions. The polarisability is the electronic part alone, from the dipole in small static fields. The check that follows covers only the members that are marked as within it. On 16 measured polarisabilities (of hydrides, halides, three metallocenes and OsO4), ωB97M-V is off by a mean of 0.31 Å³ (3.6%), which passes the limit of 6% that was set beforehand, as do its trends."], "members": [{"member": "Pd(PF3)", "ωB97M-V": 7.79}, {"member": "Pd(PF3)2", "ωB97M-V": 12.2}, {"member": "Pd(PF3)3", "ωB97M-V": 15.7}]}]}